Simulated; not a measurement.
{"material": "amorphous As₂₀Sb₂₀Te₆₀", "family": "chalcogenide glasses", "design": {"Ge": 0, "As": 20, "Sb": 20, "Si": 0, "Ga": 0, "chalcogens": {"Te": 100}}, "nominal_atomic_percent": {"As": 20, "Sb": 20, "Te": 60.0}, "method": "One small cell of this glass, which a learned potential quenched from the melt. r²SCAN-D3 in the DFT code relaxed the atoms without spin, in a cell whose volume the potential had set, and HSE06 was run on the result. A gap lies between a cell's highest filled and lowest empty levels at Γ. The gap without tail states leaves about four orbitals per hundred atoms out of each band. The formation energy is from the elements' crystals, with no correction. The quench is many orders of magnitude faster than any real melt's, and the glass has no hydrogen or pores, so a deposited film may be denser or lighter. This composition may crystallise or unmix when it is really melted. In tests r²SCAN-D3 lowered the potential's resting cells by 20 to 75 meV/atom, so the potential's structures are approximate. No glass with Sb and without Ge was compared with measurements. In such selenides this potential has given Sb four Se at 2.72 Å, where measured Ge–Ga–Sb–Se glasses have three at 2.58 Å, so this network may be its artefact.", "check_against_measurements": "None of these values has been checked against measurements.", "atoms_in_the_cell": {"As": 16, "Sb": 16, "Te": 48}, "shows_crystalline_order": false, "formation_energy_ev_per_atom": 0.053, "r2scan_gap_ev": 0.279, "r2scan_gap_without_tail_states_ev": 0.955, "hse06_gap_ev": 0.377, "hse06_gap_without_tail_states_ev": 1.223, "relaxation": {"converged": true, "steps": 29, "energy_change_ev": -3.243, "largest_force_left_ev_per_angstrom": 0.059}, "structure_from_the_learned_potential": {"cubic_cell_side_angstrom": 13.851, "positions_angstrom": {"As": [[6.541, 4.468, 8.067], [13.029, 5.703, 1.575], [11.266, 10.386, 2.399], [11.6, 7.045, 6.094], [10.016, 1.573, 3.374], [4.849, 8.385, 5.0], [7.469, 3.881, 11.925], [8.19, 13.811, 3.907], [4.756, 6.206, 8.294], [12.86, 4.921, 6.078], [8.305, 12.849, 1.56], [3.298, 2.326, 7.725], [1.412, 2.521, 6.142], [10.818, 3.528, 6.586], [13.807, 1.356, 7.801], [2.926, 9.832, 4.337]], "Sb": [[9.329, 11.012, 10.306], [13.681, 9.082, 13.065], [5.125, 11.895, 11.579], [5.395, 7.69, 2.402], [11.685, 5.999, 11.617], [1.218, 11.158, 10.179], [5.077, 13.028, 1.624], [2.168, 1.749, 13.797], [5.242, 3.145, 6.053], [1.31, 7.326, 8.341], [3.567, 13.466, 7.865], [9.938, 6.84, 8.356], [8.261, 1.071, 9.163], [9.038, 6.685, 0.729], [2.638, 2.752, 2.662], [5.193, 7.607, 11.768]], "Te": [[5.607, 8.901, 9.125], [5.923, 0.368, 12.93], [2.302, 12.985, 0.87], [10.844, 6.896, 2.925], [13.609, 8.676, 6.288], [0.398, 5.854, 12.857], [11.977, 0.594, 10.872], [11.93, 11.775, 4.55], [0.985, 6.63, 3.298], [2.636, 9.621, 12.217], [5.329, 1.803, 2.69], [6.784, 0.827, 6.499], [7.682, 6.3, 10.903], [9.504, 9.586, 7.885], [1.706, 0.581, 4.367], [0.823, 12.73, 7.294], [3.515, 9.739, 1.757], [10.051, 3.517, 9.155], [13.121, 3.198, 2.543], [8.774, 8.601, 4.481], [7.098, 9.97, 12.777], [9.031, 3.735, 4.518], [10.705, 8.453, 12.734], [13.169, 8.749, 9.889], [6.486, 10.516, 5.231], [11.004, 12.793, 8.787], [3.332, 5.702, 10.453], [13.203, 1.836, 0.108], [10.398, 4.335, 13.547], [5.903, 2.47, 10.206], [2.756, 13.708, 10.611], [10.808, 12.403, 0.774], [8.634, 1.632, 1.087], [13.674, 4.819, 8.558], [9.38, 0.549, 11.896], [7.041, 4.862, 2.09], [6.86, 12.173, 9.286], [3.235, 9.881, 8.02], [7.797, 6.377, 6.507], [11.791, 1.175, 6.096], [13.819, 10.037, 1.942], [7.775, 9.458, 1.803], [3.049, 5.773, 1.641], [5.467, 4.609, 13.564], [9.391, 12.182, 5.592], [13.226, 11.857, 12.324], [3.218, 5.952, 6.138], [4.162, 12.185, 4.75]]}}, "structure_relaxed_by_dft": {"cubic_cell_side_angstrom": 13.851, "positions_angstrom": {"As": [[6.499, 4.338, 8.165], [13.366, 6.009, 1.954], [11.054, 10.255, 1.972], [11.329, 7.111, 6.292], [9.941, 1.525, 3.573], [4.494, 8.408, 4.394], [7.771, 3.899, 11.855], [8.266, 13.59, 3.902], [4.598, 5.872, 8.633], [12.494, 4.933, 6.299], [8.574, 12.983, 1.498], [3.167, 2.345, 7.527], [1.35, 2.441, 5.871], [10.642, 3.323, 6.792], [13.841, 1.404, 7.676], [2.738, 10.104, 3.976]], "Sb": [[9.255, 11.168, 10.55], [13.736, 9.044, 12.574], [5.176, 11.869, 12.004], [5.06, 8.016, 1.736], [11.733, 5.854, 11.636], [1.522, 11.495, 10.227], [5.145, 13.261, 1.712], [2.576, 2.234, 0.009], [5.302, 3.078, 6.077], [1.287, 7.299, 8.308], [3.623, 13.532, 7.649], [10.961, 7.455, 8.921], [8.161, 0.94, 9.249], [9.282, 6.733, 0.865], [2.53, 2.821, 2.817], [5.3, 6.982, 12.409]], "Te": [[5.538, 8.403, 8.542], [6.329, 0.72, 12.865], [2.616, 13.276, 0.498], [11.11, 6.949, 3.051], [13.749, 8.221, 5.913], [0.577, 6.113, 12.837], [12.021, 0.341, 10.799], [11.693, 10.867, 4.471], [1.383, 6.56, 3.804], [3.049, 9.649, 11.789], [5.28, 2.026, 2.783], [6.453, 0.593, 6.697], [7.727, 6.356, 10.958], [8.931, 9.305, 8.397], [1.437, 0.438, 4.166], [0.701, 12.747, 7.343], [2.951, 9.962, 1.262], [9.975, 3.313, 9.396], [13.078, 3.375, 2.383], [8.183, 7.716, 4.501], [7.161, 9.765, 12.726], [8.868, 3.622, 4.85], [10.917, 8.43, 12.602], [13.069, 9.304, 9.363], [6.331, 10.214, 4.845], [10.761, 12.844, 8.692], [2.814, 5.714, 10.882], [13.602, 2.442, 13.668], [10.303, 4.331, 13.645], [5.884, 2.641, 10.192], [3.16, 13.817, 10.512], [11.166, 12.721, 1.053], [8.498, 1.821, 1.398], [13.495, 4.807, 8.682], [9.064, 0.391, 12.037], [7.121, 5.738, 2.615], [6.683, 11.953, 9.539], [3.233, 9.702, 7.718], [8.322, 6.131, 6.814], [11.858, 1.156, 5.933], [13.687, 9.749, 1.614], [7.346, 10.046, 1.689], [3.214, 5.665, 1.589], [5.836, 4.446, 13.749], [9.325, 11.788, 5.505], [13.354, 12.186, 12.319], [3.089, 5.714, 6.533], [4.207, 12.28, 4.464]]}}, "run_times": ["a learned potential's quench at 0.5 K/ps in LAMMPS, 4 melts to a run, 4 runs (400 atoms): 4,935 to 5,961 s each on 4 vCPUs (AMD EPYC).", "a learned potential's quench of 6 small cells in LAMMPS (80 atoms): 234 s on 4 vCPUs (AMD EPYC).", "r²SCAN-D3 relaxation, 6 runs (80 atoms): 276 to 518 s each on 16 vCPUs (AMD EPYC).", "r²SCAN-D3 single point, 6 runs (80 atoms): 13 to 16 s each on 16 vCPUs (AMD EPYC, Intel Xeon).", "HSE06 single point, 6 runs (80 atoms): 39 to 51 s each on 16 vCPUs (AMD EPYC)."]}